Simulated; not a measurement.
{"formula": "YbHCl", "space_group": "P4/nmm", "property": "refractive index and optical absorption", "method": {"name": "r²SCAN by independent particles, moved to HSE06's gap, without excitons, local fields, phonons or spin–orbit coupling", "program": "dft", "known_error": "We have no test on compounds of ytterbium, and in our tests on 54 other crystals with direct gaps over 1.2 eV, it missed the refractive index measured below the gap by 3% on average."}, "notes": ["The onsets share the error of HSE06's gap. In our tests on two compounds of divalent ytterbium, HSE06's gap without spin–orbit coupling was 0.3 and 0.85 eV narrower than the measured one.", "HSE06 puts ytterbium's filled 4f levels too high, so a gap that starts from them is too narrow, and far too narrow with the coupling.", "The remaining notes are on the crystal's structure and ground state.", "r²SCAN binds trivalent Yb too weakly, by about 0.6 eV for each Yb atom beyond its usual error, and divalent YbCl₂ by 0.4, in our tests against measurement.", "r²SCAN puts ytterbium's filled 4f states too high, so the real gap may be much wider than r²SCAN's.", "The ground state's two gaps alone don't show whether spin–orbit coupling has inverted the bands.", "With spin–orbit coupling a gap in r²SCAN is usually too narrow, unless the bands are inverted, so it needn't be nearer the real one than the gap without."], "caution": "Some of these results are doubtful; see the notes after them.", "structure": {"origin_choice": 2, "cell": {"a": 3.76, "c": 6.861}, "sites": [["Yb", "2c", 0.25, 0.25, 0.1918], ["H", "2a", 0.75, 0.25, 0], ["Cl", "2c", 0.25, 0.25, 0.651]], "relaxed_in": "r²SCAN", "starting_structure": "a calculated one from the Materials Project"}, "values": {"refractive_index_at_long_wavelengths": 2.13, "electronic_permittivity": 4.56, "refractive_index_at_589_nm": 2.27, "refractive_index_at_589_nm_by_polarisation": {"across c": 2.3, "along c": 2.19}, "birefringence_at_long_wavelengths": 0.068, "birefringence_at_589_nm": 0.11, "abbe_number": null, "onset_of_direct_absorption_at_1_per_μm_eV": 2.63, "onset_above_band_gap_eV": 0.06, "onset_of_direct_absorption_at_10_per_μm_eV": 3.45, "direct_absorption_at_589_nm_per_μm": 0, "efficiency_of_an_ideal_solar_cell_0.5_μm_thick_by_direct_absorption_percent": 9.7}, "ground_state": {"method": "r²SCAN", "program": "dft", "energy_above_hull_meV_per_atom": 0, "magnetic_order": "none"}, "notes_on_the_results": {"notes": ["The shift to HSE06's gap, of 2.06 eV, is probably set by d or f levels. It would then be false for the other transitions, and this spectrum far from the real one.", "Every transition is moved up by 2.06 eV, which makes the least direct gap 2.63 eV, as in HSE06. The band gap in HSE06 is 2.57 eV, and without phonons nothing is absorbed between the two.", "The transition across r²SCAN's least direct gap, at Z, is weak: its Kane energy 2|p|²/m is 0.15 eV, as a mean over polarisations (0.22 across c and 0.00 along c). That is summed over the 3 transitions within about 0.03 eV of the lowest. No transition at that point up to 3.0 eV higher has a mean Kane energy of 1 eV.", "Some polarisation reaches 1 per μm at 2.63 eV, and at 2.79 eV all of them do, a spread of 0.16 eV. By axis, it is first reached at 2.63 eV across c and 2.79 eV along c.", "Up to 10 eV, the mean ε₂, smoothed, has peaks of 3.9 at 3.7 eV, 1.3 at 6.2 eV and 6.6 at 9.0 eV.", "The mean index rises by 0.1820 from 656 to 486 nm, for an Abbe number of 7.0, which doesn't count, since the crystal absorbs at or near those wavelengths.", "Sunlight (AM1.5G) offers 5.4 mA/cm² above the band gap of 2.57 eV, of which a film 500 nm thick on a mirror, with no reflection at its front, absorbs 4.6 by direct transitions. With only the radiative loss of a perfect absorber with that gap, a film's efficiency would be 9.7%. That is as uncertain as the absorption near the edge.", "The shift exceeds the gap that it corrects, so the strength of the absorption near the edge is uncertain. r²SCAN misplaces the f levels of Yb, so the transitions from or to them are unreliable.", "Spin–orbit coupling, which is left out, narrows the least direct gap by 0.60 eV, and may move the onsets by as much. The absorption at 589 nm could then be much stronger. A solar cell's efficiency could be far from this one."]}, "run_times": {"this_property": ["HSE06 single point with band energies (6 atoms, 144 k-points, bands at 1 k-point): 16 s on 16 vCPUs (AMD EPYC).", "r²SCAN single point with independent-particle optics, 2 runs (6 atoms, 384 k-points): 11 s (1 k-point for the optics, 19 empty bands) and 2.1 min (31 empty bands) on 4 vCPUs (AMD EPYC).", "Together these used 13 vCPU-minutes."]}}